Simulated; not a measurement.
{"formula": "KTlIn2Br4", "space_group": "P2/m", "property": "band gap", "method": {"name": "HSE06, without phonons or spin–orbit coupling, but for the values that name the coupling", "program": "dft", "known_error": "In our tests on ten halides of Tl or Pb, HSE06 without spin–orbit coupling missed the measured gap by 0.3 eV on average, either way."}, "notes": ["The change that spin–orbit coupling makes to the gap is from HSE06 made self-consistent with it.", "In our tests on five halides of Tl or Pb, HSE06's gap with the coupling was 0.4 to 1.0 eV narrower than the measured one.", "Coordinates of k are in the reciprocal axes of the conventional cell."], "structure": {"cell": {"a": 8.059, "b": 4.629, "c": 8.055, "beta": 109.26}, "sites": [["K", "1a", 0, 0, 0], ["Tl", "1f", 0, 0.5, 0.5], ["In", "1e", 0.5, 0.5, 0], ["In", "1g", 0.5, 0, 0.5], ["Br", "2m", 0.2492, 0, 0.7541], ["Br", "2n", 0.2468, 0.5, 0.245]], "relaxed_in": "r²SCAN+rVV10", "starting_structure": "a calculated one from the Alexandria database"}, "values": {"band_gap_eV": 2.31, "gap_type": "direct", "valence_top_at": "zone-boundary point k = (0.5, 0.5, −0.5)", "conduction_bottom_at": "zone-boundary point k = (0.5, 0.5, −0.5)", "least_direct_gap_eV": 2.31, "band_gap_with_spin_orbit_eV": 2.14, "least_direct_gap_with_spin_orbit_eV": 2.14}, "ground_state": {"method": "r²SCAN+rVV10", "program": "dft", "energy_above_hull_meV_per_atom": 50, "band_gap_eV": 1.9, "band_gap_with_spin_orbit_eV": 1.74, "magnetic_order": "none"}, "run_times": {"this_property": ["HSE06 single point with band energies (8 atoms, 45 k-points, bands at 3 k-points): 20 s on 16 vCPUs (Intel Xeon).", "HSE06 single point (8 atoms, 12 k-points): 9 s on 16 vCPUs (Intel Xeon).", "HSE06+SOC single point (8 atoms, 12 k-points): 16 s on 16 vCPUs (AMD EPYC).", "Together these used 12 vCPU-minutes."]}}